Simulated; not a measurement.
{"formula": "C8H8Cl2O4S", "space_group": "P-1", "property": "effective masses", "method": {"name": "r²SCAN+rVV10 without spin–orbit coupling or phonons, as the bare bands' conductivity masses, averaged over each edge's carriers at 300 K", "program": "The DFT code and BoltzTraP2 26.3.1"}, "notes": ["A carrier's mass is the harmonic mean over directions.", "The distance to the next band is the least at one k-point, among the states within 0.1 eV of the edge.", "A density-of-states mass gives the effective density of states at 300 K, and can lie under the conductivity mass where a band isn't parabolic.", "Values are capped at 50 mₑ. A heavier mass is only rough, and the interpolation's noise can make it far too light.", "Coordinates of k are in the reciprocal axes of the conventional cell.", "The remaining notes are on the crystal's structure and ground state.", "In a crystal of molecules, the gap in r²SCAN+rVV10 was typically 35 to 45% narrower than by G₀W₀ in our tests."], "structure": {"cell": {"a": 7.386, "b": 7.548, "c": 9.466, "alpha": 84.02, "beta": 85.15, "gamma": 73.16}, "sites": [["C", "2i", 0.0345, 0.3018, 0.1442], ["C", "2i", 0.0411, 0.1411, 0.2548], ["C", "2i", 0.1053, 0.7931, 0.2268], ["C", "2i", 0.1541, 0.8972, 0.7271], ["C", "2i", 0.1882, 0.9616, 0.2184], ["C", "2i", 0.2778, 0.6716, 0.3077], ["C", "2i", 0.3165, 0.8554, 0.3369], ["C", "2i", 0.4123, 0.8976, 0.8558], ["H", "2i", 0.0679, 0.1838, 0.3565], ["H", "2i", 0.0825, 0.745, 0.1275], ["H", "2i", 0.0991, 0.4441, 0.8997], ["H", "2i", 0.2512, 0.8138, 0.6494], ["H", "2i", 0.2678, 0.9785, 0.1179], ["H", "2i", 0.3941, 0.0472, 0.8517], ["H", "2i", 0.4812, 0.8271, 0.9515], ["H", "2i", 0.4992, 0.842, 0.7621], ["O", "2i", 0.0833, 0.5425, 0.8175], ["O", "2i", 0.1288, 0.286, 0.0305], ["O", "2i", 0.2318, 0.8637, 0.8609], ["O", "2i", 0.3958, 0.8979, 0.4265], ["S", "2i", 0.1056, 0.1412, 0.6559], ["Cl", "2i", 0.2485, 0.5122, 0.4502], ["Cl", "2i", 0.4629, 0.5621, 0.1828]], "relaxed_in": "r²SCAN+rVV10", "starting_structure": "a measured one from the Crystallography Open Database"}, "values": {"electron_mass_mₑ": 8.3, "electron_masses_by_direction_mₑ": {"at 13° from a": 4.7, "at 11° from [1−1−1]": 8.4, "at 26° from [01−1]": 34}, "electron_density_of_states_mass_mₑ": 8.7, "effective_density_of_conduction_states_at_300_K_per_cm3": 6.4e+20, "conduction_bottom_at": "zone-boundary point k = (0, 0.5, 0)", "distance_to_the_next_conduction_band_eV": 0.02, "hole_mass_mₑ": 34, "hole_masses_by_direction_mₑ": {"at 2° from c": 12, "at 9° from b": "over 50", "at 6° from the normal to the bc plane": "over 50"}, "hole_density_of_states_mass_mₑ": 18, "effective_density_of_valence_states_at_300_K_per_cm3": 1.9e+21, "valence_top_at": "near k = (0.24, −0.14, 0.5)", "distance_to_the_next_valence_band_eV": 0.1}, "ground_state": {"method": "r²SCAN+rVV10", "program": "dft", "energy_above_hull_meV_per_atom": 295, "magnetic_order": "none"}, "notes_on_the_results": {"notes": ["Holes, whose edge lies at a point near k = (0.24, −0.14, 0.5): 12.2 mₑ at 2° from c, 170 at 9° from b and 920 at 6° from the normal to the bc plane, with a harmonic mean of 33.7. Their density-of-states mass, with all bands and valleys, is 17.8 mₑ. At the edge's own wavevector, the next band lies 0.23 eV lower. Among the states within 0.1 eV of the edge, that vertical distance falls to about 0.10 eV.", "The remaining notes are on the crystal's structure and ground state.", "Its volume ends 9% smaller than in the measured structure from which it began. The calculation leaves out thermal and zero-point expansion."], "on_the_method": {"known_error": "We have no test on crystals of molecules or on bands as narrow as its electrons' and holes', whose masses depend strongly on the functional, and whose real carriers often hop as small polarons."}}, "run_times": {"this_property": ["r²SCAN+rVV10 single point with band energies, 5 runs (46 atoms, 3×3×3 k-mesh): from 16 s (bands at 2 k-points) to 98 s (bands at 320 k-points) on 16 vCPUs (Intel Xeon), summing to 4.0 min.", "BoltzTraP2, band interpolation and Boltzmann transport (46 atoms, 6 bands, 324 irreducible k-points): 4 s on 4 vCPUs (AMD EPYC).", "Together these used 64 vCPU-minutes."]}}